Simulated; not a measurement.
{"formula": "Fe7O4(PO4)4", "space_group": "P-1", "property": "magnetic ground state among collinear orders", "method": {"name": "r²SCAN+U (U = 2.5 eV on Fe)", "program": "dft", "known_error": "On oxides and halides with a U in our tests, it told rightly whether a magnet has a net moment or is an antiferromagnet in 158 of 184, missed measured ordered moments by 0.3 μB on average, and gave an order to 10 of 11 that really have none. Its competing phases and elements may have used any of our builds. Put on one zero, their energies agreed within 0.13 meV per atom in nine of ten, but about one magnetic run in fifty ended in another state."}, "notes": ["The moments are spins alone, and a site's is that within a sphere whose radius is about 0.4 of its atom's shortest bond.", "A label such as Fe1 counts that element's sites, in the structure's order.", "In our tests on oxides, the gap in r²SCAN with a U missed measured ones by 0.5 eV on average, and was about as often too wide as too narrow."], "caution": "Some of these results are doubtful; see the notes after them.", "values": {"magnetic_order": "ferrimagnetic", "kind_of_order_is_decided_in_this_method": true, "net_moment_μB_per_formula_unit": 4.0, "magnetisation_T": 0.13, "site_moments_μB": {"Fe1": -4.02, "Fe2": 3.63, "Fe3": 3.94, "Fe4": 3.94, "Fe5": -3.88, "O2": 0.09, "O3": -0.09, "O4": -0.07, "O5": 0.1, "O6": -0.1, "O7": 0.09, "O8": 0.09, "O9": -0.07, "O10": 0.07}, "list_of_orders": [{"order": "the ground state's order (spins opposed in none of the Fe2–Fe4 pairs at 2.65 Å, none of the Fe3–Fe4 pairs at 2.76 Å, none of the Fe1–Fe5 pairs at 2.89 Å, all of the Fe3–Fe5 pairs at 3.51 Å, all of the Fe4–Fe5 pairs at 3.57 Å and all of the Fe1–Fe4 pairs at 3.59 Å)", "energy_meV_per_magnetic_atom": -94}, {"order": "spins opposed in none of the Fe2–Fe4 pairs at 2.65 Å, none of the Fe3–Fe4 pairs at 2.76 Å, all of the Fe1–Fe5 pairs at 2.89 Å, all of the Fe3–Fe5 pairs at 3.51 Å, all of the Fe4–Fe5 pairs at 3.57 Å and all of the Fe1–Fe4 pairs at 3.59 Å", "energy_meV_per_magnetic_atom": -77}, {"order": "spins opposed in none of the Fe2–Fe4 pairs at 2.65 Å, none of the Fe3–Fe4 pairs at 2.76 Å, all of the Fe1–Fe5 pairs at 2.89 Å, all of the Fe3–Fe5 pairs at 3.51 Å, all of the Fe4–Fe5 pairs at 3.57 Å and none of the Fe1–Fe4 pairs at 3.59 Å", "energy_meV_per_magnetic_atom": -74}, {"order": "spins opposed in all of the Fe2–Fe4 pairs at 2.65 Å, none of the Fe3–Fe4 pairs at 2.76 Å, none of the Fe1–Fe5 pairs at 2.89 Å, all of the Fe3–Fe5 pairs at 3.51 Å, all of the Fe4–Fe5 pairs at 3.57 Å and all of the Fe1–Fe4 pairs at 3.59 Å", "energy_meV_per_magnetic_atom": -46}, {"order": "parallel spins", "energy_meV_per_magnetic_atom": 0}]}, "structure": {"cell": {"a": 7.241, "b": 7.344, "c": 7.512, "alpha": 90.36, "beta": 91.29, "gamma": 117.91}, "sites": [["Fe", "1a", 0, 0, 0], ["Fe", "1c", 0, 0.5, 0], ["Fe", "1f", 0.5, 0, 0.5], ["Fe", "2i", 0.2407, 0.753, 0.7588], ["Fe", "2i", 0.2815, 0.2687, 0.2757], ["P", "2i", 0.0051, 0.2486, 0.627], ["P", "2i", 0.4883, 0.2522, 0.8752], ["O", "2i", -0.0056, 0.7552, 0.8663], ["O", "2i", 0.0695, 0.4416, 0.7472], ["O", "2i", 0.0606, 0.9361, 0.2489], ["O", "2i", 0.1822, 0.2797, 0.5086], ["O", "2i", 0.1893, 0.79, 0.4895], ["O", "2i", 0.3073, 0.1909, 0.0046], ["O", "2i", 0.3183, 0.7246, 0.015], ["O", "2i", 0.4132, 0.0732, 0.7385], ["O", "2i", 0.4592, 0.5513, 0.221], ["O", "2i", 0.4956, 0.2089, 0.3473]], "relaxed_in": "r²SCAN+U (U = 2.5 eV on Fe)", "starting_structure": "a calculated one from the Materials Project"}, "ground_state": {"method": "r²SCAN+U", "program": "dft", "energy_above_hull_meV_per_atom": 16}, "notes_on_the_results": {"notes": ["By their coarse meshes of k-points, the list's energies can be several meV off.", "Spins are parallel out to 2.89 Å, and opposed in all of the Fe3–Fe5 pairs at 3.48 Å and in all of the Fe4–Fe5 pairs at 3.55 Å.", "This is the lowest state found from 58 collinear starts. The list's distances and energies, per Fe, are from rougher runs with fewer k-points, on the structure relaxed from parallel spins. With the two compared states relaxed and with the full k-points, this state lies 98 meV per Fe below parallel spins. The list leaves out further states, from −69 up."]}}